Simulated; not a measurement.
{"formula": "GdFe4Al8", "space_group": "I4/mmm", "property": "orbital make-up of the electronic states", "method": {"name": "r²SCAN, with Löwdin's projections of the states", "program": "our DFT code", "known_error": "In our tests on 61 crystals, our DFT code and VASP agreed within 0.05 eV on a centre and 1 point on a share nine times in ten, but another choice of orbitals often changes a share by 10 to 60% of itself, and typically moves a centre by 0.1 eV, or by 0.3 for an early metal's d and 0.7 for a metal's p."}, "notes": ["Our DFT code projects the states on free atoms' orbitals, made orthogonal by Löwdin's method, and our own script averages over energy, so counts and shares are approximate.", "A shell's centre is the mean energy of the middle 80% of its filled states, over all its element's atoms, and its marks are the means around their 10% and 90% points. Its count includes its share of the bonds, so a formally empty shell has one too.", "r²SCAN puts Gd's filled 4f states about 3 eV too high, and its empty ones too low.", "Energies are from the Fermi level, and states are counted down to −12 eV, or −17 for Gd 5d and Al 3p. A shell may have gaps between its marks, so its centre is a mean and needn't be a level. Weight in a distant band can pull a mark far out, and the centre too.", "Densities of states are of both spins, and are converged to about 5%, except beside narrow peaks and in dips. Those at the Fermi level are averaged over about 0.1 eV, so beside a steep edge they take in its tail.", "The rest of the states lies in shells that aren't named, such as most elements' outer s, or in no orbital, as between the atoms. Most metals' empty p shells aren't projected on, so their neighbours' counts and shares take in part of that weight.", "The d shell of Gd is wide enough to take in part of the neighbours' states, so its weight in the filled states and at the Fermi level can be too high.", "These states are calculated without spin–orbit coupling, which would split Gd 4f.", "The remaining notes are on the crystal's structure and ground state.", "r²SCAN can give a metal moments that are too large, or that the real one lacks, and can choose the wrong order."], "structure": {"cell": {"a": 8.738, "c": 5.001}, "sites": [["Gd", "2a", 0, 0, 0], ["Fe", "8f", 0.25, 0.25, 0.25], ["Al", "8i", 0.3419, 0, 0], ["Al", "8j", 0.2779, 0.5, 0]], "relaxed_in": "r²SCAN", "starting_structure": "a calculated one from the Materials Project"}, "values": {"filled_shells": {"Gd 5d": {"electrons_per_atom": 2.6, "centre_eV": -2.57, "lower_mark_eV": -6.3, "upper_mark_eV": -0.5}, "Gd 4f": {"electrons_per_atom": 7.0, "centre_eV": -4.89, "lower_mark_eV": -5.0, "upper_mark_eV": -4.8}, "Fe 3d": {"electrons_per_atom": 6.9, "centre_eV": -2.28, "lower_mark_eV": -4.1, "upper_mark_eV": -0.7}, "Al 3p": {"electrons_per_atom": 2.3, "centre_eV": -3.78, "lower_mark_eV": -7.9, "upper_mark_eV": -1.0}}, "states_at_the_fermi_level_per_eV_per_atom": 0.46, "mean_states_per_eV_per_atom_in_ranges_from_the_fermi_level": {"−1.5 to 0 eV": 0.62, "−0.3 to 0 eV": 0.5, "0 to 0.3 eV": 0.46, "0 to 1.5 eV": 0.45}, "shares_at_the_fermi_level_percent": {"Fe 3d": 57, "Al 3p": 24, "Gd 5d": 9, "the rest": 10}, "states_at_the_fermi_level_per_eV_per_atom_of_its_element": {"Gd 5d": 0.56, "Gd 4f": 0.024, "Fe 3d": 0.85, "Al 3p": 0.18}}, "ground_state": {"method": "r²SCAN", "program": "our DFT code", "energy_above_hull_meV_per_atom": 0, "magnetic_order": "ferrimagnetic"}, "notes_on_the_results": {"notes": ["Within 1.5 eV of the Fermi level the density of states, per eV and atom and averaged over about 0.1 eV, is highest (0.82) at the lower end of that range. Within 1.5 eV of the Fermi level it is lowest (0.38) at +0.55 eV."]}, "run_times": {"this_property": ["Our DFT code, r²SCAN single point with density of states (13 atoms, 8×8×8 k-mesh, 15×15×15 k-mesh for the density of states, spin-polarised): 59 s on 16 vCPUs (AMD EPYC)."]}}